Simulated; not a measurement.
{"formula": "Ca3Au4In7", "space_group": "C2/m", "property": "Mössbauer parameters", "of": {"nucleus": "197Au"}, "method": {"name": "r²SCAN", "program": "dft", "known_error": "Those of linear gold(I) were 11 to 38% too small, and those of square-planar gold(III) up to 1.9 mm/s off, most of all where the measured one is near zero."}, "notes": ["Spin–orbit coupling is left out, which can move the gradients at and beside Au and In. In our tests it moved some heavy elements' by next to nothing, and Bi's in Bi₂Se₃ by over half.", "Where the asymmetry is near 1, the signs and Vzz's axis say little.", "The line was fitted to shifts from −1.47 to +2.45 mm/s, so one outside that range may be further off."], "caution": "Some of these results are doubtful; see the notes after them.", "values": {"sites": {"Au1": {"isomer_shift_mm_per_s": null, "quadrupole_splitting_mm_per_s": -0.91, "Vzz_1e21_V_per_m2": -7.58, "asymmetry": 0.91, "Vzz_axis": "along b"}, "Au2": {"isomer_shift_mm_per_s": null, "quadrupole_splitting_mm_per_s": -0.72, "Vzz_1e21_V_per_m2": -6.09, "asymmetry": 0.86, "Vzz_axis": "towards a neighbouring In"}}}, "structure": {"cell": {"a": 17.053, "b": 4.531, "c": 10.537, "beta": 125.56}, "sites": [["Ca", "2a", 0, 0, 0], ["Ca", "4i", 0.3054, 0, 0.2986], ["Au", "4i", 0.1221, 0, 0.8379], ["Au", "4i", 0.3401, 0, 0.7337], ["In", "2c", 0, 0, 0.5], ["In", "4i", 0.1603, 0, 0.4269], ["In", "4i", 0.322, 0, 0.974], ["In", "4i", 0.4934, 0, 0.7035]], "relaxed_in": "r²SCAN", "starting_structure": "a calculated one from the Alexandria database"}, "ground_state": {"method": "r²SCAN", "program": "dft", "energy_above_hull_meV_per_atom": 21, "magnetic_order": "none"}, "notes_on_the_results": {"notes": ["The parameters are for atoms at rest. Velocities are for the γ ray of 77.3 keV. The splitting has the sign of eQVzz, for the ground level's tabulated quadrupole moment Q of +547 mb (Stone, IAEA, INDC(NDS)-0833, 2021). A site's number counts its element's sites in the structure's order.", "At Au1 the isomer shift comes out as +3.79 mm/s.", "At Au1, a coarser mesh of k-points changes the quadrupole splitting by 0.07 mm/s.", "At Au2 the isomer shift comes out as +4.02 mm/s.", "At Au2, a coarser mesh of k-points changes the quadrupole splitting by 0.05 mm/s.", "By Löwdin's projections in the DFT code, Au1's d orbitals hold 9.63 electrons, and dxy + dx²−y² − (dxz + dyz)/2 − dz² is +0.02, with z along the axis of Vzz; Au2's d orbitals hold 9.64 electrons, and dxy + dx²−y² − (dxz + dyz)/2 − dz² is +0.01, with z along the axis of Vzz. These counts move charge from anions to cations, so they compare only between sites with like neighbours, and to about 0.03 electron. A positive imbalance makes Vzz more positive, but uneven p orbitals, which aren't counted, often outweigh it.", "The isomer shift is against a source in Pt, from the density at the nucleus by a straight line that is fitted to the measured shifts of 12 sites. It misses those by nearly a fifth of their range, so the shift isn't given as a value."]}, "run_times": {"this_property": ["r²SCAN single point with electric field gradients (14 atoms, 576 k-points): 17 s on 16 vCPUs (AMD EPYC).", "r²SCAN single point with electric field gradients on a coarser k-mesh as a check (14 atoms, 288 k-points): 1.8 min on 4 vCPUs (Intel Xeon).", "r²SCAN single point (14 atoms, 288 k-points): 28 s on 16 vCPUs (AMD EPYC).", "Together these used 19 vCPU-minutes."]}}